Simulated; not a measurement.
{"formula": "Cu3(PO4)2·H2O", "space_group": "C2/c", "property": "magnetic ordering temperature, exchange couplings and magnons", "method": {"name": "r²SCAN+U (U = 3 eV on Cu) fit to collinear orders' energies, with a classical Monte Carlo", "program": "The DFT code and UppASD 6.0.2", "known_error": "Our tests had too few crystals with such spins to give its error."}, "notes": ["These values belong to the calculated collinear order, which may well not be the real one, and another order would have others.", "The couplings are from the energies of collinear orders, with the relaxed crystal held. 21 runs were made, in cells of up to 128 atoms. The k-meshes have 8 to 16 points.", "Without a U, this fit gave KCuF₃ five times its measured temperature, so with spins on Cu its temperatures may be far too high.", "The model leaves out anisotropy, which can hold a collinear order against a small gain.", "The Curie–Weiss temperature is much rougher than an ordering temperature, and can have the wrong sign where couplings compete.", "A coupling's neighbours are the number of such pairs that an atom of its first site has, on average.", "With the same couplings, quantum spins S would have mean-field and Curie–Weiss temperatures (S + 1)/S times as large as these classical ones.", "With a U the couplings and magnons may still be too strong. Classical spins order too low, which can hide that in the temperature.", "An element's sites are numbered as they come in the structure.", "The remaining notes are on the crystal's structure and ground state.", "In our tests on ten oxides and oxychlorides of divalent Cu, the gap in r²SCAN with a U missed measured ones by 0.4 eV on average, and was from 1.0 too narrow to 0.4 too wide.", "r²SCAN+U can choose the wrong magnetic order, or give one to a crystal that really has none."], "caution": "Some of these results are doubtful; see the notes after them.", "values": {"neel_temperature_K": null, "mean_field_temperature_K": null, "curie_weiss_temperature_K": -24, "model_keeps_the_order": false, "magnon_bandwidth_meV": null, "mean_spins_with_what_they_induce_μB": {"Cu1": 1.0, "Cu2": 1.0, "Cu3": 1.0}, "chief_couplings": [{"pair": "Cu3–Cu3", "distance_Å": 3.04, "neighbours": 1, "spins": "opposed", "J_meV": -6.26}, {"pair": "Cu3–Cu3", "distance_Å": 4.89, "neighbours": 1, "spins": "parallel", "J_meV": 5.28}, {"pair": "Cu3–Cu3", "distance_Å": 4.91, "neighbours": 2, "spins": "half opposed", "J_meV": -1.19}, {"pair": "Cu1–Cu3", "distance_Å": 3.07, "neighbours": 1, "spins": "half opposed", "J_meV": -6.7}, {"pair": "Cu1–Cu3", "distance_Å": 5.11, "neighbours": 1, "spins": "half opposed", "J_meV": 2.78}, {"pair": "Cu2–Cu3", "distance_Å": 3.29, "neighbours": 1, "spins": "opposed", "J_meV": -2.99}, {"pair": "Cu1–Cu2", "distance_Å": 3.41, "neighbours": 1, "spins": "opposed", "J_meV": -4.83}, {"pair": "Cu1–Cu2", "distance_Å": 4.31, "neighbours": 1, "spins": "parallel", "J_meV": -0.63}, {"pair": "Cu1–Cu2", "distance_Å": 4.39, "neighbours": 1, "spins": "parallel", "J_meV": 2.21}, {"pair": "Cu1–Cu2", "distance_Å": 5.12, "neighbours": 1, "spins": "opposed", "J_meV": 1.23}, {"pair": "Cu1–Cu1", "distance_Å": 3.59, "neighbours": 1, "spins": "opposed", "J_meV": 2.55}]}, "structure": {"cell": {"a": 17.841, "b": 6.198, "c": 12.114, "beta": 103.82}, "sites": [["Cu", "8f", 0.0885, 0.1864, 0.3586], ["Cu", "8f", 0.1133, 0.4136, 0.6775], ["Cu", "8f", 0.2337, 0.0954, 0.8996], ["H", "8f", 0.0308, -0.0087, 0.1369], ["H", "8f", 0.0481, 0.2307, 0.0965], ["P", "8f", 0.0674, 0.322, 0.9032], ["P", "8f", 0.2486, 0.106, 0.6451], ["O", "8f", 0.0187, 0.2624, 0.6235], ["O", "8f", 0.0229, 0.1488, 0.1488], ["O", "8f", 0.0816, 0.4917, 0.3237], ["O", "8f", 0.0964, 0.3827, 0.0273], ["O", "8f", 0.1102, 0.1211, 0.8718], ["O", "8f", 0.1648, 0.1648, 0.626], ["O", "8f", 0.2029, 0.2063, 0.3894], ["O", "8f", 0.2139, 0.4427, 0.2276], ["O", "8f", 0.2425, 0.4048, 0.9257]], "relaxed_in": "r²SCAN+U (U = 3 eV on Cu)", "starting_structure": "a measured one from the Crystallography Open Database"}, "ground_state": {"method": "r²SCAN+U", "program": "dft", "energy_above_hull_meV_per_atom": 0, "magnetic_order": "antiferromagnetic"}, "notes_on_the_results": {"notes": ["They are fitted to E = −Σ J e·e over pairs of unit vectors, so a positive J favours parallel spins. There are 16 couplings, out to 5.1 Å, which take in those of longer bonds. Of the couplings, 5 are too small to tell from none, and taken as none. The fit misses the energies by 0.20 meV per spin, where those energies span 7.8 meV per spin. With only 7 of the couplings it misses by 0.48, so the others may be standing in for something else, and the results are rough.", "All of one atom's couplings add up to: Cu1 +2.62, Cu2 +8.17, Cu3 +14.5 meV. In such a sum each counts as positive where it favours this order. In the model, parallel spins lie 7.3 meV per spin above this order, with the structure held.", "Cooled in UppASD, the model ends in a spiral or canted state, 4.5 meV per spin below this order. That gain is 51.9% of the cooled state's energy. In that state the Cu1–Cu3 pairs at 3.07 Å that are parallel in this order have a mean cosine of −0.97, and the Cu1–Cu3 pairs at 5.11 Å that are opposed in this order have a mean cosine of +0.97.", "In a classical Monte Carlo (UppASD) the cooled state orders at 30 K, against 75 K in mean field. Since that state isn't the collinear order that was calculated, neither of its temperatures is given as a value. Many other orders have almost the same energy, and the order in which the simulated sample began may only be frozen in, so the Monte Carlo's figure is an upper bound.", "The remaining notes are on the crystal's structure and ground state.", "In rougher runs, whose k-points may differ, another magnetic order lies only 2.9 meV per Cu above the one that is given, and has a gap in r²SCAN+U that is about 0.3 eV narrower."]}, "run_times": {"this_property": ["r²SCAN+U single point, 21 runs (spin-polarised): from 21 s (64 atoms, 16 k-points) to 1.7 min (128 atoms, 8 k-points) on 16 vCPUs (Intel Xeon), summing to 18 min.", "UppASD, classical Heisenberg Monte Carlo temperature scan with the model's ground state (24 spins and 76 couplings per cell, supercells of some thousands of spins): 35 s on 16 vCPUs (Intel Xeon).", "Together these used 4.8 vCPU-hours."]}}